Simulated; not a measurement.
{"formula": "Co2Si", "space_group": "Pnma", "property": "relaxed structure and ground state", "method": {"name": "r²SCAN", "program": "VASP 6.6.1", "in_general": "The crystal is relaxed with density functional theory in VASP, a plane-wave PAW code, using r²SCAN, a meta-GGA functional, with spin. DFT starts from a learned potential's guess (PET-MAD or PET-OMat) where that lies near the starting structure, and from the starting structure too where the guess goes far. A few collinear magnetic orders are tried wherever a moment survives, and the relaxation keeps the starting symmetry unless such an order lowers it. All this is at 0 K, for perfectly ordered crystals, without zero-point energy, spin–orbit coupling, a Hubbard U or long-range dispersion forces. VASP gives the energies, forces and stresses, and our own optimiser moves the atoms and the cell, with the stress corrected for the finite cutoff.", "caveats": ["In our tests r²SCAN made most magnetic metals' net moments too large, a few by over half. A weak moment can be several times too large, and even a large one may not be real.", "r²SCAN puts the magnetic metals Cr, Fe and Co too low in energy beside many of their compounds, so one that has been made can seem unstable, most of all where that element is among its competing phases. In our tests, the formation energies of CoSb, Co₂P, Zr₂Co, HfCo₂, FeGe, FeSi and Cr₃Si lay about 0.1 to 0.2 eV per atom above measured ones, but those of Pt's alloys with Cr or Fe (CrPt₃, FePt, FePt₃ and Fe₃Pt) lay about as far below."]}, "notes": ["r²SCAN puts the magnetic metals Cr, Fe and Co too low in energy beside many of their compounds, so one that has been made can seem unstable, most of all where that element is among its competing phases. In our tests, the formation energies of CoSb, Co₂P, Zr₂Co, HfCo₂, FeGe, FeSi and Cr₃Si lay about 0.1 to 0.2 eV per atom above measured ones, but those of Pt's alloys with Cr or Fe (CrPt₃, FePt, FePt₃ and Fe₃Pt) lay about as far below.", "In our tests r²SCAN made most magnetic metals' net moments too large, a few by over half. A weak moment can be several times too large, and even a large one may not be real."], "structure": {"cell": {"a": 4.85, "b": 3.703, "c": 6.961}, "sites": [["Co", "4c", 0.0352, 0.25, 0.2212], ["Co", "4c", 0.1729, 0.25, 0.5635], ["Si", "4c", 0.2011, 0.25, 0.8962]], "relaxed_in": "r²SCAN", "starting_structure": "a measured one from the Crystallography Open Database", "before_relaxation": {"space_group": "Pnma", "cell": {"a": 4.918, "b": 3.738, "c": 7.109}, "sites": [["Co", "4c", 0.038, 0.25, 0.218], ["Co", "4c", 0.174, 0.25, 0.562], ["Si", "4c", 0.202, 0.25, 0.889]]}}, "values": {"volume_Å3_per_atom": 10.42, "density_g_per_cm3": 7.75, "formation_energy_eV_per_atom": -0.312, "cohesive_energy_eV_per_atom": 5.0, "band_gap_eV": 0.0, "magnetic_order": "ferromagnetic", "net_spin_moment_μB_per_formula_unit": 1.53, "largest_atomic_spin_moment_μB": 1.08}, "measured": ["Measured at an unlisted temperature: a = 4.918 Å, b = 3.738 Å and c = 7.109 Å (Wyckoff, Crystal Structures, volume 1, 1963; COD 9009209). The relaxed volume is 4.3% smaller. In the measured cell, the relaxed fractional coordinates put every atom within 0.06 Å of its measured place."], "notes_on_the_results": {"notes": ["Relaxed Co₂Si: space group Pnma, 12 atoms in the primitive cell, 10.42 Å³ per atom, 7.75 g/cm³", "Neighbours: Co1 has 5 Si (2 at 2.33, 1 at 2.40 and 2 at 2.56 Å) and 8 Co at 2.46 to 2.65 Å. Co2 has 5 Si at 2.27 to 2.58 Å and 8 Co at 2.47 to 2.65 Å. Si has 10 Co at 2.27 to 2.58 Å. The shortest Si–Si distance is 3.05 Å.", "Formation energy: −0.312 eV per atom, from ferromagnetic fcc Co (space group Fm-3m, lower in r²SCAN than its usual form) and Si (space group Fd-3m).", "Cohesive energy: 5.00 eV per atom, from free atoms. The elements' own are Co 4.70, Si 4.67. These all leave out spin–orbit coupling, which usually lowers a free atom's energy more than a bound one's, and so would probably lower the crystal's cohesive energy by up to about 0.07 eV per atom.", "Magnetism: ferromagnetic, with a net moment of 1.53 μB per formula unit (μ₀M = 0.569 T). The moments within atomic spheres, whose radii are about 0.4 of each atom's shortest bond and so grow with it, are Co1 1.08, Co2 0.67, Si −0.05 μB.", "This is the lowest state found from 17 collinear starts. On the structure relaxed from parallel spins, rougher runs with fewer k-points give the states these energies in meV per Co, by the share of pairs that are opposed: parallel, 0; none of Co1–Co1 at 2.46 Å, half of Co1–Co2 at 2.58 Å, none of Co2–Co2 at 3.55 Å and half of Co1–Co1 at 3.61 Å, +18.2; none of Co1–Co1 at 2.46 Å, half of Co1–Co2 at 2.58 Å, all of Co2–Co2 at 3.55 Å and half of Co1–Co1 at 3.61 Å, +18.9; all of Co1–Co1 at 2.46 Å, half of Co1–Co2 at 2.58 Å, all of Co2–Co2 at 3.55 Å and half of Co1–Co1 at 3.61 Å (0.7 μB on Co), +51. With each relaxed and with the full k-points, the best other state lies 15.8 meV per Co higher. The list leaves out further states, from +38 up.", "Band gap (r²SCAN): none, so it is a metal. The density of states at the Fermi level, averaged over about 0.1 eV, is 0.46 per eV per atom. Its spin polarisation is 30%, in favour of the minority spin."]}, "run_times": {"this_calculation": ["VASP, r²SCAN single point, 10 runs (12 atoms, light settings): from 2.9 min (36 k-points, spin-polarised) to 26 min (210 k-points, spin-polarised) on 4 vCPUs (AMD EPYC), summing to 2.3 h.", "VASP, r²SCAN single point, 13 runs (spin-polarised): from 5.0 min (12 atoms, 210 k-points, light settings) to 2.3 h (24 atoms, 120 k-points, light settings) on 16 vCPUs (AMD EPYC), summing to 7.2 h.", "The learned potential PET-OMat, finite-difference Hessian to precondition DFT's relaxation, 3 runs: from 8 s (12 atoms) to 12 s (24 atoms) on 4 vCPUs (AMD EPYC), summing to 32 s.", "VASP, r²SCAN relaxation (12 atoms, 144 k-points, spin-polarised, 3 steps): 14 min on 16 vCPUs (AMD EPYC).", "VASP, r²SCAN relaxation, 2 runs (24 atoms, spin-polarised, 6 steps): 58 min (72 k-points) and 2.4 h (96 k-points) on 32 vCPUs (AMD EPYC).", "VASP, r²SCAN single point with band energies (12 atoms, 360 k-points, bands at 180 k-points, spin-polarised): 24 min on 16 vCPUs (AMD EPYC).", "Together these used 242 vCPU-hours."]}}